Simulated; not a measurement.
{"formula": "C13H14BrNO4", "space_group": "C2", "property": "orbital make-up of the electronic states", "method": {"name": "r²SCAN+rVV10, with Löwdin's projections of the states", "program": "our DFT code", "known_error": "In our tests on 61 crystals, our DFT code and VASP agreed within 0.05 eV on a centre and 1 point on a share nine times in ten, but another choice of orbitals often changes a share by 10 to 60% of itself, and typically moves a centre by 0.1 eV, or by 0.3 for an early metal's d and 0.7 for a metal's p."}, "notes": ["Our DFT code projects the states on free atoms' orbitals, made orthogonal by Löwdin's method, and our own script averages over energy, so counts and shares are approximate.", "A shell's centre is the mean energy of the middle 80% of its filled states, over all its element's atoms, and its marks are the means around their 10% and 90% points. Its count includes its share of the bonds, so a formally empty shell has one too.", "What a shell has below the lowest energy that is counted, as in the 2s bands of N, O and F, is left out, so its count can be short.", "Energies are from the valence-band top, and states are counted down to −12 eV. A shell may have gaps between its marks, so its centre is a mean and needn't be a level. Weight in a distant band can pull a mark far out, and the centre too.", "The shares of the highest filled and the lowest empty state are means over any states that are degenerate with them. Those within 0.3 eV can differ, since a flatter band nearby can outweigh that state.", "The rest of the states lies in shells that aren't named, such as most elements' outer s, or in no orbital, as between the atoms.", "These states are calculated without spin–orbit coupling, which would split Br 4p.", "The remaining notes are on the crystal's structure and ground state.", "In a crystal of molecules, the gap in r²SCAN+rVV10 was typically 35 to 45% narrower than by G₀W₀ in our tests."], "caution": "The crystal's structure or ground state is in some doubt; see the notes after the results.", "structure": {"cell": {"a": 15.966, "b": 5.085, "c": 16.101, "beta": 91.88}, "sites": [["C", "4c", 0.0609, 0, 0.2258], ["C", "4c", 0.1114, 0.6646, 0.8984], ["C", "4c", 0.117, 0.8848, 0.4594], ["C", "4c", 0.133, 0.1435, 0.2658], ["C", "4c", 0.1379, 0.6928, 0.8175], ["C", "4c", 0.1414, 0.4537, 0.9451], ["C", "4c", 0.1631, 0.3579, 0.6379], ["C", "4c", 0.1718, 0.0651, 0.413], ["C", "4c", 0.193, 0.5136, 0.7829], ["C", "4c", 0.1914, 0.982, 0.3238], ["C", "4c", 0.1971, 0.2741, 0.9129], ["C", "4c", 0.2163, 0.5412, 0.693], ["C", "4c", 0.2223, 0.3041, 0.8317], ["H", "4c", 0.0162, 0.1376, 0.1973], ["H", "4c", 0.031, 0.8733, 0.2707], ["H", "4c", 0.0617, 0.8315, 0.4214], ["H", "4c", 0.0687, 0.8054, 0.9246], ["H", "4c", 0.0853, 0.8691, 0.1782], ["H", "4c", 0.0988, 0.9696, 0.5181], ["H", "4c", 0.1153, 0.8582, 0.7807], ["H", "4c", 0.1518, 0.7014, 0.4702], ["H", "4c", 0.1637, 0.155, 0.6596], ["H", "4c", 0.1815, 0.3591, 0.5728], ["H", "4c", 0.1766, 0.7735, 0.316], ["H", "4c", 0.2047, 0.7427, 0.6726], ["H", "4c", 0.2202, 0.1113, 0.9504], ["H", "4c", 0.2352, 0.6598, 0.1931], ["O", "4c", 0.0206, 0.2654, 0.62], ["O", "4c", 0.0562, 0.6714, 0.6402], ["O", "4c", 0.1469, 0.375, 0.2542], ["O", "4c", 0.2018, 0.267, 0.4416], ["N", "4c", 0.0726, 0.4378, 0.6332], ["Br", "4c", 0.1084, 0.4096, 0.0566]], "relaxed_in": "r²SCAN+rVV10", "starting_structure": "a measured one from the Crystallography Open Database"}, "values": {"filled_shells": {"C 2p": {"electrons_per_atom": 2.8, "centre_eV": -4.68, "lower_mark_eV": -8.7, "upper_mark_eV": -1.1}, "H 1s": {"electrons_per_atom": 0.7, "centre_eV": -5.1, "lower_mark_eV": -9.1, "upper_mark_eV": -2.8}, "O 2p": {"electrons_per_atom": 4.5, "centre_eV": -3.59, "lower_mark_eV": -8.0, "upper_mark_eV": -0.6}, "N 2p": {"electrons_per_atom": 1.9, "centre_eV": -8.04, "lower_mark_eV": -8.7, "upper_mark_eV": -6.1}, "Br 4p": {"electrons_per_atom": 5.0, "centre_eV": -1.87, "lower_mark_eV": -5.0, "upper_mark_eV": -0.3}}, "shares_within_0.3_eV_of_the_valence_band_top_percent": {"C 2p": 47, "O 2p": 33, "Br 4p": 17, "H 1s": 1, "the rest": 2}, "shares_within_0.3_eV_of_the_conduction_band_bottom_percent": {"O 2p": 52, "N 2p": 38, "H 1s": 4, "C 2p": 3, "the rest": 3}, "shares_of_the_highest_filled_state_percent": {"C 2p": 68, "Br 4p": 26, "O 2p": 4, "H 1s": 1, "the rest": 1}, "shares_of_the_lowest_empty_state_percent": {"O 2p": 52, "N 2p": 37, "H 1s": 4, "C 2p": 4, "the rest": 4}}, "ground_state": {"method": "r²SCAN+rVV10", "program": "our DFT code", "energy_above_hull_meV_per_atom": 332, "magnetic_order": "none"}, "notes_on_the_results": {"notes": ["The remaining notes are on the crystal's structure and ground state.", "The crystal's relaxation moved far from the starting structure.", "Its volume ends 8% smaller than in the measured structure from which it began. The calculation leaves out thermal and zero-point expansion."]}, "run_times": {"this_property": ["Our DFT code, r²SCAN+rVV10 single point with density of states (66 atoms, 75 k-points, 576-point k-mesh for the density of states): 4.7 min on 16 vCPUs (AMD EPYC)."]}}